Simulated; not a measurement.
{"formula": "SiO2", "space_group": "P2_1/c", "property": "refractive index and optical absorption", "method": {"name": "r²SCAN by independent particles, moved to HSE06's gap, without excitons, local fields, phonons or spin–orbit coupling", "program": "dft", "known_error": "In our tests on 54 crystals with direct gaps over 1.2 eV, it missed the refractive index measured below the gap by 3% on average, while Abbe numbers were about a quarter too high, and absorption near the edge was often only half the measured."}, "notes": ["The onsets share the error of HSE06's gap. In our tests on 19 crystals other than halides to which it gave over 6 eV, HSE06 missed the measured gap, mostly an edge of absorption, by 0.65 eV on average, and was usually too narrow.", "The remaining notes are on the crystal's structure and ground state.", "A crystal with this formula and space group has been made, but this one began from another, predicted structure, and needn't have the same arrangement of atoms.", "The gap in r²SCAN is typically 20 to 30% too narrow, by our tests."], "caution": "The crystal's structure or ground state is in some doubt; see the notes after the results.", "structure": {"cell": {"a": 5.102, "b": 8.171, "c": 9.377, "beta": 119.96}, "sites": [["Si", "4e", 0.1559, 0.2502, 0.105], ["Si", "4e", 0.2126, 0.6023, 0.2521], ["O", "4e", 0.0063, 0.1174, 0.1704], ["O", "4e", 0.0789, 0.7062, 0.0839], ["O", "4e", 0.2403, 0.0873, 0.7168], ["O", "4e", 0.4582, 0.1737, 0.118]], "relaxed_in": "r²SCAN", "starting_structure": "a calculated one from the Materials Project"}, "values": {"refractive_index_at_long_wavelengths": 1.47, "electronic_permittivity": 2.17, "refractive_index_at_589_nm": 1.48, "birefringence_at_long_wavelengths": 0.002, "birefringence_at_589_nm": 0.003, "abbe_number": 91, "onset_of_direct_absorption_at_1_per_μm_eV": 9.01, "onset_above_band_gap_eV": 1.46, "onset_of_direct_absorption_at_10_per_μm_eV": 9.46, "direct_absorption_at_589_nm_per_μm": 0, "efficiency_of_an_ideal_solar_cell_0.5_μm_thick_by_direct_absorption_percent": 0.0}, "measured": ["Measured on SiO2 (α-quartz, P3121): electronic permittivity 2.4.", "Measured on SiO2 (phase not stated): electronic permittivity 2.3 (from n squared).", "Measured on SiO2 (amorphous, fused quartz): refractive index 1.46 (visible).", "Measured on SiO2 (quartz, P3121): refractive index 1.553 (at 589.3 nm, 293 K).", "Measured on SiO2 (amorphous): refractive index 1.46 (glass).", "Measured on SiO2 (quartz, P3121): size of the birefringence 0.00891 (single crystal, at 750 nm).", "Measured on SiO2 (quartz, P3121): size of the birefringence 0.00903 (single crystal, at 656 nm).", "Measured on SiO2 (quartz, P3121): size of the birefringence 0.0087 (single crystal, at 1053 nm)."], "ground_state": {"method": "r²SCAN", "program": "dft", "energy_above_hull_meV_per_atom": 9, "magnetic_order": "none"}, "notes_on_the_results": {"notes": ["Every transition is moved up by 1.18 eV, which makes the least direct gap 7.57 eV, as in HSE06. That is also its band gap, to within 0.02 eV.", "The transition across r²SCAN's least direct gap, at Γ, is forbidden or nearly so: its Kane energy 2|p|²/m is under 0.01 eV. The first transition at that point whose mean Kane energy is 1 eV or more lies 1.61 eV higher.", "Direct absorption that is under 1 per μm, but can still matter in a thick piece, begins at the least direct gap of 7.57 eV.", "Some polarisation reaches 1 per μm at 8.95 eV, and at 9.19 eV all of them do, a spread of 0.24 eV. The first polarisation lies along b and the last along a, 90° apart.", "Up to 15 eV, the mean ε₂, smoothed by 0.1 eV, has a peak of 3.1 at 12.0 eV.", "The remaining notes are on the crystal's structure and ground state.", "The crystal lies 9 meV per atom above another structure of this formula, a measured one (COD 9005017) in space group P3_221."]}, "run_times": {"this_property": ["HSE06 single point with band energies (24 atoms, 16 k-points, bands at 5 k-points): 19 s on 16 vCPUs (AMD EPYC).", "r²SCAN single point with independent-particle optics (24 atoms, 54 k-points, 142 bands, k·p interpolation between the k-points): 1.7 min on 4 vCPUs (Intel Xeon).", "r²SCAN single point with independent-particle optics (24 atoms, 54 k-points, 1 k-point for the optics, 50 empty bands): 25 s on 4 vCPUs (Intel Xeon).", "Together these used 13 vCPU-minutes."]}}